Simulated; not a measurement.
{"formula": "ZrTaAg", "space_group": "P4/nmm", "property": "orbital make-up of the electronic states", "method": {"name": "r²SCAN, with Löwdin's projections of the states", "program": "our DFT code", "known_error": "In our tests on 61 crystals, our DFT code and VASP agreed within 0.05 eV on a centre and 1 point on a share nine times in ten, but another choice of orbitals often changes a share by 10 to 60% of itself, and typically moves a centre by 0.1 eV, or by 0.3 for an early metal's d and 0.7 for a metal's p."}, "notes": ["Our DFT code projects the states on free atoms' orbitals, made orthogonal by Löwdin's method, and our own script averages over energy, so counts and shares are approximate.", "A shell's centre is the mean energy of the middle 80% of its filled states, over all its element's atoms, and its marks are the means around their 10% and 90% points. Its count includes its share of the bonds, so a formally empty shell has one too.", "Energies are from the Fermi level, and states are counted down to −12 eV, or −17 for Zr 4d and Ta 5d. A shell may have gaps between its marks, so its centre is a mean and needn't be a level. Weight in a distant band can pull a mark far out, and the centre too.", "Densities of states are of both spins, and are converged to about 5%, except beside narrow peaks and in dips. Those at the Fermi level are averaged over about 0.1 eV, so beside a steep edge they take in its tail.", "The rest of the states lies in shells that aren't named, such as most elements' outer s, or in no orbital, as between the atoms. Most metals' empty p shells aren't projected on, so their neighbours' counts and shares take in part of that weight.", "These states are calculated without spin–orbit coupling, which would split Ta 5d."], "values": {"filled_shells": {"Zr 4d": {"electrons_per_atom": 3.1, "centre_eV": -1.78, "lower_mark_eV": -4.7, "upper_mark_eV": -0.3}, "Ta 5d": {"electrons_per_atom": 4.1, "centre_eV": -1.63, "lower_mark_eV": -3.4, "upper_mark_eV": -0.4}, "Ag 4d": {"electrons_per_atom": 9.7, "centre_eV": -5.35, "lower_mark_eV": -6.3, "upper_mark_eV": -4.3}}, "states_at_the_fermi_level_per_eV_per_atom": 0.86, "mean_states_per_eV_per_atom_in_ranges_from_the_fermi_level": {"−1.5 to 0 eV": 0.94, "−0.3 to 0 eV": 0.92, "0 to 0.3 eV": 0.88, "0 to 1.5 eV": 0.73}, "shares_at_the_fermi_level_percent": {"Zr 4d": 40, "Ta 5d": 37, "Ag 4d": 2, "the rest": 21}, "states_at_the_fermi_level_per_eV_per_atom_of_its_element": {"Zr 4d": 1.02, "Ta 5d": 0.96, "Ag 4d": 0.049}}, "structure": {"origin_choice": 2, "cell": {"a": 3.422, "c": 9.835}, "sites": [["Zr", "2c", 0.25, 0.25, 0.2463], ["Ta", "2c", 0.25, 0.25, 0.5757], ["Ag", "2c", 0.25, 0.25, 0.9241]], "relaxed_in": "r²SCAN", "starting_structure": "a calculated one from the Alexandria database"}, "ground_state": {"method": "r²SCAN", "program": "our DFT code", "energy_above_hull_meV_per_atom": 39, "magnetic_order": "none"}, "notes_on_the_results": {"notes": ["Within 1.5 eV of the Fermi level the density of states, per eV and atom and averaged over about 0.1 eV, is highest (1.48) at −1.10 eV. It stays above half of that from −1.38 to −0.53 eV. Within 1.5 eV of the Fermi level it is lowest (0.30) at +0.95 eV."]}, "run_times": {"this_property": ["Our DFT code, r²SCAN single point with density of states (6 atoms, 400 k-points, 2,527-point k-mesh for the density of states): 32 s on 4 vCPUs (AMD EPYC)."]}}